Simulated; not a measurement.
{"material": "amorphous SiO₂/largely crystalline HfO₂ with an oxide layer of 75% Sn and 25% Mo", "family": "dipole layers between amorphous silica and largely crystalline hafnia", "design": {"dopant": "Sn", "codopant": "Mo", "share": 25}, "added_cations_1e14_per_cm2": {"Mo": 1.81, "Sn": 5.44}, "method": "Learned potentials made this structure. NEP89 quenched the two films, and PET-MAD relaxed them, and then, with every mass set to 25 u, melted the middle of the stack at 5000 K, held it at 3200 K for 4.5 ps, cooled it to 1400 K in 9 ps and then to 100 K, and relaxed it. r²SCAN at 500 eV (PAW, Γ point, dipole correction) then relaxed it for up to 12 steps, towards 0.12 eV/Å. Atoms tagged 0 stayed where the potentials put them, and those tagged 2 moved as one body. The undoped stacks' and crystalline oxides' values were calculated beforehand in the DFT code, with the same PAW files. A threshold shift is the vacuum step of a blank, which is the same stack with a layer of HfO₂, less this stack's.", "check_against_measurements": "This method missed its check: for six elements, differences between mean shifts were 0.32 V off, where 0.25 was allowed and predicting no change gives 0.44. That supports a large change's direction, and not its size. The other quantities are unchecked. No measured shift was compared for Mo. No measured shift was compared for Sn.", "limits": "There is no silicon channel, gate metal or fixed charge, and the layer was put at the interface by hand. The potentials have no explicit long-range electrostatics. PET-MAD's energies favour large dipoles more than r²SCAN's do, so it probably exaggerates differences between layers. The slab's free faces can set its gap. The melt's height is fixed by an assumed volume for each oxide, which the added thickness mostly repeats.", "note": "This is one small glass. Its step scatters from glass to glass by 0.6 to 1.2 V, depending on the layer, so only the mean of many is a prediction. A state's shares are as the DFT code divides it among the atoms, and another division would give other shares.", "zero_of_the_shifts": "The blank only adds HfO₂ to HfO₂, which should shift nothing, yet its vacuum step lies 0.26 ± 0.05 V from that of the stack with no layer, for an unknown cause. So the zero of these shifts is unsure by about that much, and those from the blank were mostly more negative than the measured ones. This layer's mean shift is negative from the blank and positive from the stack with no layer, so the calculation doesn't show which way it moves a threshold.", "threshold_shift_of_all_cells_V": {"mean": -0.128, "standard_error": 0.074, "cells": 120, "mean_from_the_stack_with_no_layer": 0.146}, "r2SCAN": {"vacuum_step_hafnia_less_silica_eV": 0.284, "slab_gap_eV": 2.639, "highest_filled_state_shares": {"O": 0.95, "Si": 0.0, "Hf": 0.05, "Sn": 0.0, "Mo": 0.0}, "lowest_empty_state_shares": {"O": 0.42, "Si": 0.01, "Hf": 0.01, "Sn": 0.09, "Mo": 0.48}, "threshold_shift_V": -2.06, "largest_force_left_eV_per_angstrom": 0.053, "dopants": {"Mo": {"effective_coordination_number": 3.87, "oxygen_bond_angstrom": 1.762, "share_of_its_oxygens_on_Si": 0.12, "share_of_its_oxygens_on_Hf": 0.25}, "Sn": {"effective_coordination_number": 4.46, "oxygen_bond_angstrom": 2.077, "share_of_its_oxygens_on_Si": 0.7, "share_of_its_oxygens_on_Hf": 0.17}}, "Si_O_Si_bridges": 38, "oxygens_on_one_Si": 20, "O_O_bonds": 2}, "structure_from_the_learned_potentials": {"cell_angstrom": [10.5, 10.5, 30.0], "elements": "O O Si O Si Si Si O O O O Si O O O O O O O Si O Si O Si O Si Si O O Si O Si O O O O O Si O O Si O Si Si O O Si O O O O Si Si O O O Si O Si O O O O O O O O Si O Si Si O O O O O Hf O O Hf Hf Hf O O Hf O O O O O Hf O O Hf Hf Hf Hf O O O O O Hf O Hf O O O Hf O O O O O O O Hf Hf Hf Hf Hf O Hf Hf O O O O O O Hf O O Hf O O O Hf O O Hf O O O Sn O Mo O O Sn O O O O O O O O Mo O O Sn O Sn O O Sn Sn O O", "tags": "10101110010010010110101010010010010000111011101000000100111001110110001011212111111121122221121212111121122121122222111111212111111121111221111111111111111111111111111111", "positions_angstrom": [[3.396, 1.336, 9.997], [4.858, 1.587, 7.628], [4.926, 6.8, 9.567], [4.294, 5.002, 6.707], [2.889, 9.696, 15.816], [3.071, 2.245, 11.336], [3.586, 5.002, 14.696], [9.667, 4.363, 6.111], [8.791, 8.791, 8.254], [10.472, 9.701, 12.032], [9.619, 6.216, 7.774], [8.195, 3.984, 6.732], [3.857, 6.309, 10.739], [8.882, 0.385, 5.16], [7.023, 5.058, 6.376], [0.067, 3.401, 9.062], [2.601, 3.229, 5.895], [3.615, 1.207, 12.533], [9.395, 2.752, 8.555], [2.325, 1.642, 5.996], [5.594, 9.637, 14.104], [7.65, 1.052, 6.006], [4.133, 7.963, 12.862], [9.894, 7.629, 8.511], [6.703, 7.309, 12.984], [5.708, 5.776, 6.964], [1.197, 8.036, 6.235], [0.186, 5.105, 11.099], [0.794, 8.129, 7.832], [0.125, 5.529, 6.681], [5.975, 7.688, 10.422], [8.999, 10.402, 8.26], [2.305, 1.253, 7.599], [0.668, 1.191, 20.816], [0.942, 1.291, 5.253], [7.701, 0.554, 7.558], [5.988, 5.991, 8.551], [3.509, 1.893, 8.506], [7.996, 8.912, 11.307], [8.21, 6.304, 10.983], [5.608, 0.333, 15.269], [0.524, 9.231, 5.382], [7.207, 7.5, 11.502], [3.22, 6.782, 12.187], [9.346, 2.899, 11.377], [8.339, 3.732, 8.329], [0.163, 3.52, 10.747], [3.242, 3.494, 8.515], [4.696, 9.592, 7.072], [5.389, 7.23, 6.302], [7.774, 2.646, 5.953], [4.857, 0.524, 6.371], [4.173, 8.086, 6.979], [6.876, 3.073, 12.266], [3.883, 7.493, 8.473], [3.593, 0.827, 5.387], [8.298, 2.372, 12.489], [1.821, 7.646, 12.001], [9.797, 6.439, 11.339], [1.544, 5.079, 7.341], [6.196, 0.616, 5.472], [8.261, 0.76, 12.272], [1.509, 2.74, 11.246], [10.314, 7.508, 10.099], [0.556, 6.672, 5.614], [9.298, 0.201, 9.851], [4.11, 3.456, 11.512], [10.387, 0.167, 5.74], [2.803, 8.039, 6.119], [2.924, 4.26, 7.11], [9.01, 10.146, 11.387], [10.269, 0.291, 7.35], [4.996, 2.767, 21.659], [8.51, 1.048, 22.021], [6.105, 4.548, 23.016], [9.466, 6.658, 16.662], [1.83, 6.294, 23.993], [5.132, 6.268, 21.276], [9.955, 2.937, 19.413], [1.495, 6.331, 20.022], [6.071, 5.98, 19.239], [3.768, 1.071, 18.15], [3.846, 8.318, 15.917], [8.552, 8.116, 22.037], [9.515, 1.045, 23.771], [7.563, 2.861, 20.396], [7.967, 1.129, 18.42], [6.103, 1.047, 23.024], [8.301, 2.795, 24.118], [3.16, 8.046, 23.955], [6.993, 6.3, 22.398], [1.198, 6.906, 15.057], [7.593, 9.752, 20.373], [1.83, 9.791, 23.997], [4.049, 8.028, 22.063], [6.993, 2.796, 22.399], [1.381, 3.049, 20.242], [8.299, 6.289, 24.114], [5.045, 9.764, 21.592], [0.464, 4.745, 20.902], [8.395, 8.751, 17.98], [4.62, 9.77, 18.158], [9.517, 4.546, 23.758], [0.6, 8.053, 20.828], [6.63, 2.81, 18.43], [3.156, 1.043, 23.944], [0.078, 2.787, 23.055], [4.351, 6.097, 18.017], [6.993, 9.797, 22.402], [8.485, 4.579, 22.025], [2.635, 6.341, 22.11], [8.298, 9.791, 24.124], [0.078, 6.293, 23.058], [0.077, 9.791, 23.066], [6.102, 8.047, 23.025], [0.79, 4.54, 24.831], [4.027, 4.514, 22.048], [4.084, 1.011, 22.049], [6.581, 9.985, 18.533], [9.031, 4.675, 20.03], [3.521, 4.222, 18.136], [3.896, 3.459, 14.42], [9.515, 8.046, 23.767], [9.182, 8.172, 20.071], [3.158, 4.547, 23.943], [3.146, 0.633, 20.113], [2.374, 2.52, 18.542], [2.549, 9.727, 22.145], [7.583, 4.796, 18.51], [1.44, 4.874, 18.394], [3.744, 8.005, 18.109], [10.118, 9.911, 19.501], [0.79, 1.046, 24.84], [9.121, 1.162, 20.041], [5.256, 4.119, 19.337], [9.47, 8.938, 15.055], [4.722, 2.733, 17.337], [1.829, 2.792, 23.991], [0.789, 8.04, 24.838], [5.935, 7.916, 18.764], [1.512, 9.885, 20.366], [2.972, 4.63, 20.223], [7.65, 6.438, 20.48], [2.537, 2.81, 22.065], [1.011, 5.898, 16.719], [3.115, 8.086, 20.104], [8.545, 8.071, 16.321], [9.923, 6.424, 19.323], [5.579, 1.205, 19.179], [4.928, 9.894, 12.084], [4.004, 0.456, 15.725], [6.071, 1.605, 14.416], [2.968, 5.629, 13.279], [7.593, 3.065, 16.531], [7.979, 5.184, 14.76], [1.782, 7.294, 18.062], [10.292, 4.26, 16.1], [2.321, 10.0, 17.32], [8.714, 3.813, 15.396], [4.963, 5.803, 14.951], [6.914, 7.592, 15.852], [5.116, 2.74, 13.113], [8.963, 2.655, 13.953], [1.435, 9.146, 10.579], [2.742, 4.924, 16.107], [1.884, 9.641, 14.542], [0.582, 8.272, 13.829], [5.388, 7.635, 14.494], [9.869, 7.075, 12.791], [6.558, 10.375, 16.462]]}, "structure_after_r2SCAN": {"cell_angstrom": [10.5, 10.5, 30.0], "elements": "O O Si O Si Si Si O O O O Si O O O O O O O Si O Si O Si O Si Si O O Si O Si O O O O O Si O O Si O Si Si O O Si O O O O Si Si O O O Si O Si O O O O O O O O Si O Si Si O O O O O Hf O O Hf Hf Hf O O Hf O O O O O Hf O O Hf Hf Hf Hf O O O O O Hf O Hf O O O Hf O O O O O O O Hf Hf Hf Hf Hf O Hf Hf O O O O O O Hf O O Hf O O O Hf O O Hf O O O Sn O Mo O O Sn O O O O O O O O Mo O O Sn O Sn O O Sn Sn O O", "tags": "10101110010010010110101010010010010000111011101000000100111001110110001011212111111121122221121212111121122121122222111111212111111121111221111111111111111111111111111111", "positions_angstrom": [[3.421, 1.358, 9.996], [4.858, 1.587, 7.628], [4.961, 6.838, 9.553], [4.294, 5.002, 6.707], [3.018, 9.988, 15.538], [3.191, 2.363, 11.296], [3.626, 5.153, 14.536], [9.667, 4.363, 6.111], [8.791, 8.791, 8.254], [10.508, 9.832, 11.957], [9.619, 6.216, 7.774], [8.195, 3.984, 6.732], [3.909, 6.368, 10.713], [8.882, 0.385, 5.16], [7.023, 5.058, 6.376], [0.087, 3.5, 9.026], [2.601, 3.229, 5.895], [3.744, 1.36, 12.495], [9.436, 2.794, 8.568], [2.325, 1.642, 5.996], [5.761, 9.779, 13.839], [7.65, 1.052, 6.006], [4.158, 8.115, 12.743], [9.894, 7.629, 8.511], [6.707, 7.325, 12.876], [5.708, 5.776, 6.964], [1.197, 8.036, 6.235], [0.22, 5.18, 11.1], [0.794, 8.129, 7.832], [0.125, 5.529, 6.681], [6.038, 7.764, 10.32], [8.999, 10.402, 8.26], [2.305, 1.253, 7.599], [0.745, 1.541, 20.567], [0.942, 1.291, 5.253], [7.701, 0.554, 7.558], [5.988, 5.991, 8.551], [3.509, 1.893, 8.506], [8.026, 8.989, 11.28], [8.266, 6.38, 10.923], [5.807, 0.459, 15.015], [0.524, 9.231, 5.382], [7.246, 7.567, 11.427], [3.23, 6.931, 12.103], [9.489, 2.875, 11.313], [8.339, 3.732, 8.329], [0.256, 3.606, 10.721], [3.242, 3.494, 8.515], [4.696, 9.592, 7.072], [5.389, 7.23, 6.302], [7.774, 2.646, 5.953], [4.857, 0.524, 6.371], [4.173, 8.086, 6.979], [7.04, 3.27, 12.18], [3.883, 7.493, 8.473], [3.593, 0.827, 5.387], [8.404, 2.466, 12.443], [1.863, 7.807, 11.857], [9.838, 6.522, 11.334], [1.544, 5.079, 7.341], [6.196, 0.616, 5.472], [8.263, 0.856, 12.229], [1.645, 2.894, 11.179], [10.352, 7.56, 10.074], [0.556, 6.672, 5.614], [9.297, 0.255, 9.818], [4.288, 3.532, 11.356], [10.387, 0.167, 5.74], [2.803, 8.039, 6.119], [2.924, 4.26, 7.11], [9.016, 10.237, 11.363], [10.269, 0.291, 7.35], [5.099, 3.114, 21.393], [8.605, 1.399, 21.754], [6.202, 4.902, 22.75], [9.55, 7.066, 16.371], [1.927, 6.648, 23.727], [5.233, 6.616, 21.013], [10.042, 3.282, 19.154], [1.598, 6.683, 19.806], [6.17, 6.308, 18.986], [3.836, 1.393, 17.9], [3.929, 8.576, 15.683], [8.635, 8.464, 21.773], [9.612, 1.399, 23.505], [7.654, 3.19, 20.129], [8.037, 1.45, 18.146], [6.2, 1.401, 22.757], [8.398, 3.149, 23.852], [3.256, 8.4, 23.688], [7.09, 6.654, 22.132], [1.334, 7.234, 14.906], [7.696, 10.105, 20.114], [1.927, 10.145, 23.73], [4.158, 8.382, 21.814], [7.09, 3.15, 22.132], [1.457, 3.407, 19.997], [8.396, 6.644, 23.847], [5.15, 10.117, 21.321], [0.542, 5.099, 20.666], [8.471, 9.035, 17.773], [4.741, 10.107, 17.789], [9.614, 4.9, 23.492], [0.687, 8.397, 20.593], [6.697, 3.142, 18.204], [3.252, 1.397, 23.678], [0.175, 3.142, 22.789], [4.481, 6.424, 17.72], [7.09, 10.151, 22.135], [8.567, 4.922, 21.758], [2.734, 6.696, 21.846], [8.395, 10.145, 23.858], [0.174, 6.647, 22.791], [0.174, 10.145, 22.8], [6.199, 8.401, 22.759], [0.887, 4.895, 24.565], [4.134, 4.859, 21.794], [4.186, 1.363, 21.796], [6.671, 10.305, 18.303], [9.131, 5.027, 19.769], [3.607, 4.559, 17.914], [3.97, 3.614, 14.252], [9.612, 8.4, 23.501], [9.289, 8.506, 19.818], [3.254, 4.901, 23.677], [3.232, 0.939, 19.834], [2.471, 2.86, 18.318], [2.664, 10.086, 21.889], [7.675, 5.128, 18.247], [1.516, 5.198, 18.2], [3.872, 8.329, 17.902], [10.214, 10.25, 19.234], [0.887, 1.4, 24.574], [9.207, 1.501, 19.77], [5.344, 4.463, 19.112], [9.47, 9.289, 14.796], [4.801, 3.062, 17.102], [1.926, 3.146, 23.725], [0.886, 8.394, 24.572], [5.985, 8.265, 18.59], [1.587, 10.241, 20.145], [3.063, 4.99, 19.973], [7.758, 6.778, 20.212], [2.641, 3.154, 21.797], [1.065, 6.226, 16.552], [3.217, 8.429, 19.86], [8.542, 8.427, 16.087], [10.028, 6.769, 19.039], [5.653, 1.516, 18.923], [4.918, 10.032, 11.922], [4.207, 0.667, 15.394], [6.292, 1.772, 14.236], [2.941, 5.758, 13.152], [7.64, 3.372, 16.31], [8.103, 5.348, 14.434], [1.895, 7.629, 17.834], [10.357, 4.587, 15.935], [2.423, 10.381, 16.998], [8.826, 4.042, 15.204], [5.008, 5.943, 14.747], [6.964, 7.737, 15.678], [5.276, 2.933, 13.018], [9.134, 2.767, 13.869], [1.436, 9.26, 10.453], [2.76, 5.139, 15.913], [2.007, 9.907, 14.264], [0.602, 8.557, 13.709], [5.428, 7.792, 14.36], [9.938, 7.22, 12.744], [6.798, 10.436, 16.159]]}, "run_times": ["melt and quench of 2 cells with the learned potential PET-MAD, 64 runs (170 atoms): 3,435 to 5,877 s each on 4 vCPUs (AMD EPYC, Intel Xeon).", "r²SCAN relaxation, 128 runs (170 atoms): 149 to 1,060 s each on 16 vCPUs (AMD EPYC, Intel Xeon).", "HSE06 single point, 3 runs (170 atoms): 478 to 799 s each on 16 vCPUs (AMD EPYC, Intel Xeon)."]}